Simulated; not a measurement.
{"formula": "MgV2O6", "space_group": "C2/m", "property": "thermal expansion", "method": {"name": "the quasi-harmonic approximation to first order (Grüneisen's relation), by finite displacements in r²SCAN", "program": "The DFT code for the forces and stresses, with our own scripts for the phonons and their sums", "known_error": "In our test of r²SCAN on 31 insulators without moments, mostly simple and all bonded in three dimensions, which left out unsettled results, the mean coefficient near 300 K was typically 9% from the measured one, and nine in ten were within 20%."}, "notes": ["Wavevectors q are in the reciprocal axes of the conventional cell.", "The remaining notes are on the crystal's structure and ground state.", "A real form can lie above another if it is made at high pressure or temperature. DFT can also misrank two forms, as r²SCAN puts rutile above anatase, and hcp Co above bcc.", "In our tests on thirteen oxides of pentavalent V, the gap in r²SCAN was from 13% narrower than the measured one to 30% wider, and more often wider."], "caution": "Some of these results are doubtful; see the notes after them.", "structure": {"cell": {"a": 9.327, "b": 3.439, "c": 6.784, "beta": 111.58}, "sites": [["Mg", "2a", 0, 0, 0], ["V", "4i", 0.1952, 0, 0.6596], ["O", "4i", 0.0416, 0, 0.7267], ["O", "4i", 0.3085, 0, 0.4364], ["O", "4i", 0.3488, 0, 0.8853]], "relaxed_in": "r²SCAN", "starting_structure": "a measured one from the Crystallography Open Database"}, "values": {"mean_linear_expansion_at_300_K_1e-6_per_K": null}, "ground_state": {"method": "r²SCAN", "program": "dft", "energy_above_hull_meV_per_atom": 13, "magnetic_order": "none"}, "notes_on_the_results": {"notes": ["The expansion isn't settled, since at the wavevectors that were sampled some modes change so steeply with strain that by 300 K the terms which this first-order theory leaves out are large. The mode most at fault lies at 43 cm⁻¹, with 46% of its kinetic energy on V, and has a Grüneisen parameter of 10.6. Taken at face value it gives a mean linear coefficient of 22.3 × 10⁻⁶/K. The numbers that follow may be far off, and aren't counted as results. The phonons are frozen waves at 3 special wavevectors, in supercells of up to 18 atoms, with the crystal pulled and pushed by up to 0.8%. The wavevectors were chosen from the lattice alone, since none of the learned potentials could guide the choice.", "At 300 K the mean linear coefficient is 22.3 × 10⁻⁶/K: 16.0 along a, 4.1 along b and 24.3 along c. The mean coefficient is 15.4 at 100 K and 21.1 at 200 K. By 400 K its length in one direction has changed by over 1.7%, beyond which this first-order theory isn't trusted. At face value, and if the crystal stays solid, it gives 22.6 at 400 K, 22.6 at 500 K, 22.5 at 700 K, 22.4 at 1000 K, 22.3 at 1300 K and an average of 22.5 from 300 to 1000 K, which isn't counted as a result. The modes and the stiffness are kept as at 0 K, so above 300 K a real crystal's coefficient usually rises further than these do.", "At 300 K the coefficient is the mean Grüneisen parameter, 0.69, times the heat capacity, 2.64 J/(K cm³), over three times the bulk modulus, 27.0 GPa by Reuss's bound, all at the volume that zero-point motion gives at 0 K. The first two multiply to the thermal pressure coefficient, by which the pressure rises at fixed volume: 1.81 MPa/K. The full quasi-harmonic approximation, which lets the crystal soften as it swells, runs away by 300 K. Here the full approximation takes each frequency as a straight line in the strain. In our test on seven cubic crystals, a fifth to a third of its rise over the first-order value came from that simplification.", "The lowest third of the modes, at 173 cm⁻¹ on average and with 52% of their kinetic energy on O, have a Grüneisen parameter of 1.41, and add 20.0 × 10⁻⁶/K to the mean coefficient. For the middle third (337 cm⁻¹, 76% on O) those are 0.19 and 2.3, and for the highest (728 cm⁻¹, 73% on O) 0.01 and 0.0. Each parameter may be off by 0.4 or more. Modes with a negative Grüneisen parameter cancel 13% of what the rest adds.", "In so low a symmetry the expansion's principal directions needn't be the cell's axes. The three principal coefficients are 0.5, 4.1 and 62.4 × 10⁻⁶/K at 300 K. The lowest lies at 30° to a, 90° to b and 38° to c, and the highest at 60° to a, 90° to b and 52° to c. At that rate β changes by −3.26° for each 1000 K.", "Zero-point motion changes the static crystal's volume by +0.44%, and warming to 300 K by a further +1.47%, which makes 11.46 Å³ per atom. The bulk modulus, 30.6 GPa in the static crystal, changes far more steeply with that than a crystal's usually does. So the 13.7 GPa that it comes to when warm isn't counted as a result, and the coefficients, which are divided by it, are less sure. The heat capacity at 300 K is 18.0 J/(K·mol of atoms) at constant volume, and 18.2 at constant pressure.", "The calculated modes' frequencies follow, in cm⁻¹ at the volume of 0 K, with each one's Grüneisen parameter under an even pressure in brackets. At q = (0, 0, 1/2), which stands for 25.0% of the zone: 41 (12), 82 (0.45), 104 (0.77), 128 (0.15), 134 (1.00), 176 (1.77), 203 (−0.07), 234 (2.31), 245 (2.11), 271 (0.30), 281 (0.90), 283 (0.41), 325 (0.17), 335 (0.02), 339 (0.24), 339 (−1.26), 392 (−0.32), 406 (0.83), 467 (0.80), 524 (−0.36), 526 (−0.36), 566 (−0.55), 724 (−0.41), 835 (−0.55), 891 (−0.29), 956 (−0.39), 974 (−0.19). At q = (1, 0, 1/2), which stands for 25.0% of the zone: 104 (1.95), 105 (2.93), 147 (4.49), 152 (1.84), 155 (1.35), 172 (−0.63), 178 (1.36), 225 (1.27), 243 (0.19), 243 (−0.50), 265 (0.66), 272 (1.11), 319 (1.23), 321 (0.15), 322 (−0.17), 352 (0.13), 374 (−0.02), 406 (−0.17), 464 (1.13), 521 (−0.59), 521 (−0.46), 569 (−0.28), 725 (−0.40), 873 (−0.05), 911 (−0.60), 931 (−0.37), 997 (−0.42). At q = (1/2, 1/2, 1/2), which stands for 50.0% of the zone: 132 (−0.35), 135 (2.13), 174 (0.89), 181 (2.00), 192 (−0.18), 193 (0.23), 211 (0.53), 232 (2.25), 247 (0.55), 252 (−0.47), 265 (0.13), 274 (0.22), 353 (0.21), 377 (0.25), 380 (0.31), 390 (0.44), 423 (0.01), 427 (−0.12), 454 (0.99), 502 (0.18), 510 (0.24), 765 (0.02), 804 (0.19), 830 (−0.51), 903 (−0.36), 916 (−0.12), 929 (−0.27).", "In DFT the crystal has no imaginary mode at the wavevectors that were calculated for these numbers, at the volume that it has at rest. But in the learned potentials PET-OMAD, PET-MAD and PET-OMat, which relax the structure in place of DFT, the crystal has imaginary modes of 57i and 67i cm⁻¹ at rest or under a slight strain in PET-OMAD and PET-MAD, and doesn't keep its structure in PET-OMat. None of the distortions that DFT tried, frozen in with nothing relaxed, lowers its energy noticeably. If it has a very soft mode after all, so few wavevectors miss what that adds. Left out are defects, melting and other changes of phase, and any anharmonicity beyond the modes' shift with strain.", "A separate calculation of its harmonic spectrum, by frozen waves, found no imaginary mode at its own wavevectors.", "The remaining notes are on the crystal's structure and ground state.", "The crystal lies 13 meV per atom above another structure of this formula, one built by analogy with a form of NiV₂O₆, in space group C2/c."]}, "run_times": {"this_property": ["The learned potential PET-OMAD, relaxation, and quasi-harmonic phonons in supercells (9-atom unit cell): 1.8 min on 4 vCPUs (AMD EPYC).", "The learned potential PET-MAD, relaxation, and quasi-harmonic phonons in supercells (9-atom unit cell): 2.2 min on 4 vCPUs (AMD EPYC).", "The learned potential PET-OMat, relaxation (9 atoms): 12 s on 4 vCPUs (AMD EPYC).", "The learned potential PET-MAD, search for soft phonons and shears in small supercells, with nothing relaxed (9-atom unit cell, 6 irreducible q-points): 32 s on 4 vCPUs (AMD EPYC).", "The learned potential PET-OMat, search for soft phonons and shears in small supercells, with nothing relaxed (9-atom unit cell, 6 irreducible q-points): 26 s on 4 vCPUs (AMD EPYC).", "r²SCAN single point, 87 runs: from 7 s (9 atoms, 450 k-points) to 19 s (18 atoms, 96 k-points) on 16 vCPUs, summing to 17 min.", "r²SCAN single point, 248 runs: from 7 s (9 atoms, 240 k-points) to 92 s (18 atoms, 80 k-points) on 4 vCPUs, summing to 2.1 h.", "Together these used 13 vCPU-hours."]}}